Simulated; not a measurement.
{"formula": "BiInTeS2", "space_group": "P2_1/m", "property": "point defect", "of": {"defect": "In vacancy"}, "method": {"name": "DD-RSH-CAM supercell at one k-point, with the atoms held where r²SCAN+rVV10 left them after a search in PBEsol, and corrected for its size", "program": "VASP 6.6.1, with our DFT code for the band gap and the permittivities, and pydefect 0.10.1 for the correction"}, "notes": ["Charges from +3 to −3 were calculated, in a supercell of 50 atoms whose images lie 11.0 Å apart. There, at one mean-value k-point, away from Γ, VASP relaxed 37 defect structures with PBEsol, and then, with r²SCAN+rVV10, the best at each charge that the defect held. A relaxation stops, often at its first step in the second functional, once it is predicted to gain under 4 meV more in the first or 8 meV in the second, and that gain is counted. One that runs out of steps may have up to 50 meV left. The size correction (after Kumagai and Oba) uses a static permittivity of 20 to 109 by axis.", "Only the nearest neighbours are listed, so longer bonds may be left out.", "The remaining notes are on the crystal's structure and ground state.", "With spin–orbit coupling a gap in r²SCAN+rVV10 is usually too narrow, so it needn't be nearer the real one than the gap without."], "caution": "Some of these results are doubtful; see the notes after them.", "values": {"host_band_gap_eV": 1.63, "stable_charges": [3, 1, -1, -3], "further_charges_may_be_stable": true, "transition_levels": [{"charges": "+3/+1", "above_valence_band_eV": 0.48, "below_conduction_band_eV": 1.15}, {"charges": "+1/-1", "above_valence_band_eV": 0.82, "below_conduction_band_eV": 0.81}, {"charges": "-1/-3", "above_valence_band_eV": 1.18, "below_conduction_band_eV": 0.46}]}, "structure": {"cell": {"a": 6.748, "b": 5.321, "c": 7.947, "beta": 96.66}, "sites": [["Bi", "2e", 0.2416, 0.25, 0.4084], ["In", "2e", 0.1172, 0.25, 0.8619], ["Te", "2e", 0.4946, 0.25, 0.7628], ["S", "2e", 0.9015, 0.25, 0.5711], ["S", "2e", 0.9453, 0.25, 0.1215]], "relaxed_in": "r²SCAN+rVV10", "starting_structure": "a calculated one from the Alexandria database"}, "ground_state": {"method": "r²SCAN+rVV10", "program": "our DFT code", "energy_above_hull_meV_per_atom": 110, "magnetic_order": "none"}, "notes_on_the_results": {"notes": ["VASP then ran DD-RSH-CAM on eight of the defect's structures and on the perfect cell, with the atoms held. Those are the states that were stable in r²SCAN or might become so, and the hybrid hasn't tested any other charge. The valence-band top is the perfect cell's highest level, moved by r²SCAN's step from its k-point to the true top, and the gap of 1.6 eV is DD-RSH-CAM's by our DFT code. These values leave out spin–orbit coupling, which narrows the ground state's gap by 0.12 eV. DD-RSH-CAM's share of exact exchange falls from 100% at short range to 9% at long range, which is the inverse of the crystal's electronic permittivity, and is half way between at 0.4 Å.", "As the Fermi level rises through the gap, the defect's charge goes from +3 to +1, then −1, then −3. (+3/+1) lies 0.48 eV above the valence-band top and 1.15 eV below the conduction-band bottom. It takes more than one electron at once (negative U), and there the charge +2 lies 0.32 eV higher. (+1/−1) lies 0.82 eV above the valence-band top and 0.81 eV below the conduction-band bottom. It takes more than one electron at once (negative U), and there the charge 0 lies 0.77 eV higher. (−1/−3) lies 1.18 eV above the valence-band top and 0.46 eV below the conduction-band bottom. It takes more than one electron at once (negative U), and there the charge −2 lies 0.57 eV higher.", "Counting from the valence-band top, the study from r²SCAN+rVV10's energies, in HSE06's gap of 1.6 eV, has (+3/+1) at 0.38 eV; (+1/−1) unsettled at 0.64 eV; (−1/−3) at 1.11 eV. That puts (+3/+1) 1.23 eV and (−1/−3) 0.50 eV below HSE06's conduction-band bottom.", "At a charge of −3, its 4 nearest S (at first 2.48 to 2.70 Å away) move by up to 0.3 Å outwards and 0.2 Å inwards, and its nearest Te (at first 2.75 Å away) moves about 0.05 Å inwards. At a charge of −1, its 4 nearest S (at first 2.48 to 2.70 Å away) move by under 0.05 Å on average, and its nearest Te (at first 2.75 Å away) moves by under 0.05 Å on average. At a charge of +1, one S atom nearby moves 1.4 Å, and then has 1 S at 2.07 Å and 1 In at 2.47 Å, while one other S atom moves 1.2 Å towards the site, and 3 atoms have between them formed 1 S–S bond of 2.07 Å and 1 S–Te bond of 2.71 Å. At a charge of +3, one S atom nearby moves 2.4 Å, into the empty site, and then has 2 S at 2.06 to 2.09 Å.", "At a charge of +1 and −1 at least one starting structure didn't settle, or rearranged the whole cell, and is left out. At a charge of −1 or above, the vacancy's holes can bond the anions around it in many ways. So further starting structures brought those anions together, or moved one towards the empty site. The most promising new structures, if any, were also relaxed in r²SCAN+rVV10, and count where it finds them clearly lower. A still lower one isn't ruled out.", "The study in r²SCAN has these doubts, which the hybrid hasn't tested. With the Fermi level at the valence-band top, Bi on In's site and a distant vacancy of Bi together cost 0.6 eV less, so there this vacancy may turn into such a pair.", "The remaining notes are on the crystal's structure and ground state.", "Spin–orbit coupling narrows the gap in r²SCAN+rVV10 little, if at all. In our tests on such compounds of Pb, Bi or Po, that gap was typically 20 to 30% narrower than HSE06's, which may itself be too wide."], "on_the_method": {"known_error": "This sort of defect wasn't checked systematically, but donors' levels deeper than 0.1 eV were 0.4 eV from measured ones on average, and anion vacancies' 0.2 eV."}}, "run_times": {"this_property": ["Our DFT code, r²SCAN DFPT permittivity and Born charges with their ground state (10 atoms, 60 k-points, 280-point k-mesh for the density and further k-points of its own for the field's response): 2.2 min on 16 vCPUs (Intel Xeon).", "Our DFT code, RPA@r²SCAN dielectric matrix at one q-point with its ground state (10 atoms, 2 k-points, 1,182 empty bands, 150 eV screening cutoff): 15 s on 16 vCPUs (AMD EPYC).", "Our DFT code, DD-RSH-CAM single point (10 atoms, 75 k-points): 4.2 min on 16 vCPUs (Intel Xeon).", "Our DFT code, DD-RSH-CAM's screened stand-in single point with band energies (10 atoms, 75 k-points, bands at 8 k-points): 3.1 min on 16 vCPUs (AMD EPYC).", "Our DFT code, r²SCAN single point, 2 runs (10 atoms): 6 s (36 k-points) and 17 s (150 k-points) on 4 vCPUs (AMD EPYC).", "Our DFT code, r²SCAN single point with band energies (10 atoms, 36 k-points, bands at 97 k-points): 9 s on 16 vCPUs (AMD EPYC).", "Our DFT code, r²SCAN single point with band energies, 4 runs (10 atoms): from 9 s (36 k-points, bands at 10 k-points) to 22 s (36 k-points, bands at 67 k-points) on 4 vCPUs, summing to 55 s.", "Our DFT code, HSE06 single point with band energies (10 atoms, 75 k-points, bands at 9 k-points): 6.4 min on 16 vCPUs (AMD EPYC).", "Our DFT code, r²SCAN DFPT Γ-point phonons, permittivity and Born charges with their ground state (10 atoms, 60 k-points, 280-point k-mesh for the density and further k-points of its own for the field's response): 98 s on 16 vCPUs (AMD EPYC).", "Our DFT code, r²SCAN DFPT Γ-point phonons with their ground state (10 atoms, 210 k-points): 56 s on 16 vCPUs (AMD EPYC).", "pydefect, finite-size charge corrections, 59 runs: 2 to 7 s each on 4 vCPUs (AMD EPYC), summing to 3.0 min.", "Its runs, timed or not, include those on the perfect crystal, and the semilocal search for the defect's structures."]}}